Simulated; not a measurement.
{"film": "amorphous MgAl₂O₄", "guest": "Ba", "method": "Plane-wave PAW DFT in our DFT code, at Γ, in fixed periodic cells with one added atom of the guest. Many starts were proposed by a learned potential, and r²SCAN found every structure here, with a cutoff of 330 eV, coarse grids and a held total spin. Energies are single points at those structures, with a free spin and the program's search for lower electronic states, in r²SCAN, r²SCAN+rVV10 and PBEsol at 570 eV, and in HSE06 and DD-PBE0 at 510 eV. (The cutoffs are smooth, and the program's warnings quote their upper ends, 10% higher.) Another method may prefer another site, spin or path than r²SCAN's. DD-PBE0 is PBE0 with 1/ε∞ of exact exchange, here 0.36. A full shell with a wide gap was tested for a magnetic state only in r²SCAN. There is no spin–orbit coupling, and no thermal or zero-point term. A cell's highest filled and lowest empty Kohn–Sham levels are given where they lie at the guest, shifted for its images, which can put them outside the gap.", "cells": "The film is modelled by 6 periodic cells, with no surface, which were chosen from 8 for a low energy and a wide gap. First the learned potential PET-MAD-S 1.6 quenched them from the melt at a median rate of about 60 K/ps, with springs to keep hot anions from pairing. r²SCAN, in an earlier build of our DFT code, then aged each by keeping whichever of over 100 local disturbances lowered it, and r²SCAN+rVV10 relaxed it to zero stress. This record uses 2 of them.", "check_against_measurements": "We found no measured energy of solution or charge level to check these against. Ten ions' bonds in silica, two silicate glasses and As₂Se₃ were a mean of 3.7% from those in X-ray absorption, and mostly too long, which missed our mark of 3%. The measured ions have compensating charges nearby, which these lack, and six are in a glass of another composition.", "known_errors": "Cells scatter by a median 0.14 eV, and in 10 trials another seed's first search moved the stablest energy by a mean of 0.15 eV (each about 6% of a typical one), and at worst by 0.65 eV. In cells four times as large, 9 energies at charge +1 moved by a mean of 0.02 eV (about 1%), 16 at +2 by 0.10 eV (2%), and 10 at higher charges by 0.25 eV (5%), and at worst by 0.53 eV. About a tenth of charged sites have a potential that is centred away from the guest, and can be further off. VASP's r²SCAN, at the same structures, differed from 21 energies of solution by a mean of 0.04 eV (1.5%). A search twice as hard found a site over 0.1 eV lower for 16 of 81 charges, and ended that much higher for 3. Real films have rarer and deeper sites, and other defects, than a few small cells do, and their density may differ.", "film_alone": {"atoms_in_a_cell": {"Al": 30, "Mg": 15, "O": 60}, "density_g_per_cm3": 3.11, "r²SCAN_permittivity_at_Γ_as_a_median_of_three_cells": {"static": 8.49, "optical": 2.79}, "gap_at_Γ_eV": {"r²SCAN": 4.29, "r²SCAN+rVV10": 4.22, "PBEsol": 3.54, "HSE06": 5.33, "DD-PBE0": 7.17}}, "definitions": "An energy of solution is that of moving one atom from its own crystal (bcc Ba, relaxed in each semilocal method on a dense mesh), or from the vacuum, to the lowest site found in a cell. Any electrons go to or from the middle of that method's gap. A real contact sets another Fermi level, and each eV higher adds the charge × 1 eV, so a negative energy needn't mean that the metal dissolves. A charge is the whole cell's, and needn't be the guest's oxidation state. Its images are corrected by Kumagai and Oba's scheme. Charges from 0 to +2 were tried. A learned potential relaxed over 100 starts in a cell, in its voids and its bonds, and at each charge r²SCAN relaxed the lowest few and some others. In cell 1 r²SCAN also started from low sites found there for Sr, Ca and Pb. In cell 2 r²SCAN also started from low sites found there for Pb. The guest replaces no atom, so a slow reaction with the film could end lower. A charge has values only if r²SCAN leaves no loose electron, hole or spin in the film in at least half of the cells, though the film's own bonds may take up or give a pair of electrons. A level under 0 or over the gap lies in a band. Two of the film's atoms count as bonded up to 0.33 Å over their covalent radii's sum, unless both are Si, Ge, B or P and they share two or more N, O or C neighbours. A bond is listed as broken or made only if their distance also changes by over 0.5 Å, and a metal's contacts with metals, Si or Ge aren't listed.", "stablest_charge_at_mid-gap": {"r²SCAN": "+2", "r²SCAN+rVV10": "+2", "PBEsol": "+2", "HSE06": "+2", "DD-PBE0": "+2"}, "its_mean_energy_of_solution_eV": {"from_its_crystal": {"r²SCAN": -2.76, "r²SCAN+rVV10": -3.15, "PBEsol": -2.98}, "from_the_free_atom": {"r²SCAN": -4.77, "r²SCAN+rVV10": -5.35, "PBEsol": -5.1, "HSE06": -4.9, "DD-PBE0": -5.49}}, "references'_moments_μB": {"an_atom_of_its_crystal": {"r²SCAN": 0.0, "r²SCAN+rVV10": 0.1, "PBEsol": 0.0}}, "methods_agree_on": {"the_sign_from_its_crystal": true, "the_sign_from_the_free_atom": true}, "by_charge": {"+2": {"mean_from_its_crystal_eV": {"r²SCAN": -2.76, "r²SCAN+rVV10": -3.15, "PBEsol": -2.98}, "mean_from_the_free_atom_eV": {"r²SCAN": -4.77, "r²SCAN+rVV10": -5.35, "PBEsol": -5.1, "HSE06": -4.9, "DD-PBE0": -5.49}, "r²SCAN_lowest_sites": {"cell 1": {"from_its_crystal_eV": -2.06, "charge_correction_in_that_eV": 0.81, "film's_bonds_changed": {"broken": {"Al–O": 3, "Mg–O": 6}, "made": {"Al–O": 4, "Mg–O": 8}}, "neighbours_Å": "O 2.56, O 2.57, O 2.59, O 2.72, O 2.73, O 2.93, O 2.96, O 3.06", "guest's_Bader_charge_e": 1.59, "cell's_moment_μB": 0, "atoms_within_3.6_Å_of_the_guest_xyz": "O 2.27 1.15 -0.27; O -0.97 -2.01 1.28; O -2.50 0.10 0.64; O -0.10 2.49 -1.08; O 1.01 -0.43 2.50; O -0.81 -2.18 -1.78; O 0.99 -0.19 -2.78; O 0.92 2.46 1.57; Al 1.43 2.72 -0.18; Al 0.51 -2.21 2.28; Al -2.62 -1.54 1.14; Al 0.75 -1.96 -2.55; Mg -1.74 1.96 -2.05; Mg -0.80 -3.32 -0.18; O 1.03 -3.27 0.86; Mg 2.56 1.00 -2.23; O 3.23 -1.28 0.82"}, "cell 2": {"from_its_crystal_eV": -3.46, "charge_correction_in_that_eV": 1.0, "film's_bonds_changed": {"broken": {"Al–O": 2, "Mg–O": 7}, "made": {"Al–O": 3, "Mg–O": 5}}, "neighbours_Å": "O 2.65, O 2.66, O 2.74, O 2.76, O 2.78, O 2.85, O 2.86, O 3.00, O 3.12, O 3.37", "guest's_Bader_charge_e": 1.59, "cell's_moment_μB": 0, "atoms_within_3.6_Å_of_the_guest_xyz": "O 1.51 2.18 -0.01; O 2.46 -1.00 -0.21; O -2.37 1.37 0.00; O -0.08 -2.12 -1.77; O 0.19 1.10 2.55; O 1.36 0.64 -2.42; O -1.29 0.58 -2.49; O 0.67 -2.74 1.04; O -2.28 -0.94 1.91; Al -1.41 -1.20 -2.64; Al 2.26 -2.05 1.15; Mg -3.25 -0.48 0.26; Al -1.42 0.20 3.04; O -2.73 -1.39 -1.41; Al 2.33 1.86 -1.64; Al -2.49 1.59 -1.73; Al 0.37 -3.36 -0.58; Mg 2.15 1.92 1.88; Mg 1.52 -1.43 -2.86"}}}}, "charges_with_no_value": {"0": "In r²SCAN an electron lies in the film, away from the guest, in most or all of the cells.", "+1": "In r²SCAN an electron lies in the film, away from the guest, in most or all of the cells."}, "run_times": ["the guest's starting places, by geometry alone, 2 runs: 5 to 6 s each on 4 vCPUs (AMD EPYC 9755).", "relaxations with a learned potential, and not DFT, 12 runs (106 atoms): 5 to 21 s each on one shared H100.", "relaxations at each charge, in r²SCAN at the searches' cutoff, in our DFT code, 2 runs (106 atoms): 28 to 31 s each on one H100.", "relaxations at each charge, in r²SCAN at the searches' cutoff, in our DFT code, 4 runs (106 atoms): 2 to 105 s each on 4 vCPUs (AMD EPYC 9755).", "single points in r²SCAN, then r²SCAN+rVV10, then PBEsol, with the search for lower states, in our DFT code, 4 runs (105 to 106 atoms): 49 to 72 s each on 8 vCPUs (AMD EPYC, AMD EPYC 9755).", "single points in HSE06, then DD-PBE0, with the search for lower states, in our DFT code, 2 runs (105 atoms): 14 to 19 s each on one H200.", "relaxations of the film with the guest taken out, in r²SCAN at the searches' cutoff, in our DFT code, 2 runs (105 atoms): 94 to 185 s each on 4 vCPUs (AMD EPYC 9755).", "single points in r²SCAN, with the search for lower states, in our DFT code, 2 runs (105 atoms): 56 to 60 s each on 8 vCPUs (AMD EPYC 9755).", "single points in HSE06, then DD-PBE0, with the search for lower states, in our DFT code, 2 runs (106 atoms): 14 to 17 s each on one H100.", "the free atom in r²SCAN, in our DFT code (1 atoms): 441 s on 8 vCPUs (AMD EPYC).", "the free atom in r²SCAN+rVV10, in our DFT code (1 atoms): 303 s on 8 vCPUs (AMD EPYC).", "the free atom in PBEsol, in our DFT code (1 atoms): 15 s on 8 vCPUs (AMD EPYC).", "the free atom in HSE06, in our DFT code (1 atoms): 33 s on 8 vCPUs (AMD EPYC).", "the free atom in DD-PBE0, in our DFT code (1 atoms): 50 s on 8 vCPUs (AMD EPYC).", "the guest's own crystal, relaxed in r²SCAN, in our DFT code (1 atoms): 53 s on 8 vCPUs (AMD EPYC).", "the guest's own crystal, relaxed in r²SCAN+rVV10, in our DFT code (1 atoms): 241 s on 8 vCPUs (AMD EPYC).", "the guest's own crystal, relaxed in PBEsol, in our DFT code (1 atoms): 17 s on 8 vCPUs (AMD EPYC)."]}